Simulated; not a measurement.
{"material": "amorphous SiO₂/largely crystalline HfO₂ with an oxide layer of 50% Gd and 50% Ho", "family": "dipole layers between amorphous silica and largely crystalline hafnia", "design": {"dopant": "Ho", "codopant": "Gd", "share": 50}, "added_cations_1e14_per_cm2": {"Gd": 3.63, "Ho": 3.63}, "method": "Learned potentials made this structure. NEP89 quenched the two films, and PET-MAD relaxed them, and then, with every mass set to 25 u, melted the middle of the stack at 5000 K, held it at 3200 K for 4.5 ps, cooled it to 1400 K in 9 ps and then to 100 K, and relaxed it. r²SCAN in VASP at 420 eV (PAW, Γ point, dipole correction) then relaxed it for up to 12 steps, towards 0.12 eV/Å. Atoms tagged 0 stayed where the potentials put them, and those tagged 2 moved as one body. A threshold shift is the vacuum step of a blank, which is the same stack with a layer of HfO₂, less this stack's. The learned potential is poor for open 4f shells, so it melted Y in place of Gd, and only the DFT relaxation tells the two apart. There Gd is trivalent, with its 4f electrons held in the core, so their levels are left out of the gap. The learned potential is poor for open 4f shells, so it melted Y in place of Ho, and only the DFT relaxation tells the two apart. There Ho is trivalent, with its 4f electrons held in the core, so their levels are left out of the gap. Our DFT code has no PAW file of Eu, Gd or Yb with 4f in the core, so VASP calculated these cells. The undoped ones are our DFT code's.", "check_against_measurements": "This method missed its check: for six elements, differences between mean shifts were 0.32 V off, where 0.25 was allowed and predicting no change gives 0.44. That supports a large change's direction, and not its size. The other quantities are unchecked. Measured with Gd alone, in other stacks: about −0.35 V from a cap of unknown dose, though +0.11 V without the gate's silicon overlayer (Caraveo-Frescas et al., Applied Physics Letters, 2012). No measured shift was compared for Ho.", "limits": "There is no silicon channel, gate metal or fixed charge, and the layer was put at the interface by hand. The potentials have no explicit long-range electrostatics. PET-MAD's energies favour large dipoles more than r²SCAN's do, so it probably exaggerates differences between layers. The slab's free faces can set its gap. The melt's height is fixed by an assumed volume for each oxide, which the added thickness mostly repeats.", "note": "This is one small glass. Its step scatters from glass to glass by 0.6 to 1.2 V, depending on the layer, so only the mean of many is a prediction. A state's shares are of its weight inside VASP's PAW spheres, and another division would give other shares.", "caution": "Some of these results are doubtful; see the notes after them.", "zero_of_the_shifts": "The blank only adds HfO₂ to HfO₂, which should shift nothing, yet its vacuum step lies 0.26 ± 0.05 V from that of the stack with no layer, for an unknown cause. So the zero of these shifts is unsure by about that much, and those from the blank were mostly more negative than the measured ones.", "threshold_shift_of_all_cells_V": {"mean": -0.358, "standard_error": 0.07, "cells": 127, "mean_from_the_stack_with_no_layer": -0.099}, "r2SCAN": {"vacuum_step_hafnia_less_silica_eV": -1.486, "slab_gap_eV": 3.661, "highest_filled_state_shares": {"Si": 0.0, "O": 0.9, "Hf": 0.02, "Ho": 0.05, "Gd": 0.02}, "lowest_empty_state_shares": {"Si": 0.0, "O": 0.15, "Hf": 0.85, "Ho": 0.0, "Gd": 0.0}, "threshold_shift_V": -0.346, "largest_force_left_eV_per_angstrom": 0.112, "dopants": {"Gd": {"effective_coordination_number": 5.88, "oxygen_bond_angstrom": 2.318, "share_of_its_oxygens_on_Si": 0.38, "share_of_its_oxygens_on_Hf": 0.62}, "Ho": {"effective_coordination_number": 4.72, "oxygen_bond_angstrom": 2.216, "share_of_its_oxygens_on_Si": 0.42, "share_of_its_oxygens_on_Hf": 0.53}}, "Si_O_Si_bridges": 42, "oxygens_on_one_Si": 12, "O_O_bonds": 0}, "structure_from_the_learned_potentials": {"cell_angstrom": [10.5, 10.5, 30.0], "elements": "Si O O O O Si O Si O O O O O O O O Si O O O O Si Si O Si Si Si Si O O O O O O O O O Si O O O Si Si O O O Si O Si Si Si Si O O Si O O O O O O O Si Si O O Si Si O Si O O Hf O O O Hf O O Hf O Hf Hf Hf O O O Hf Hf Hf O O O O O O O O O O O Hf O Hf Hf O O O Hf Hf O Hf O Hf O O O O O Hf Hf O O O O O Hf O O O O Hf Hf O Hf O O O O O O O Hf Hf O Ho O Gd O Gd O O Ho Ho O O O O O Gd Gd Ho O O", "tags": "11111001100110100000000001110111011111111100100110011011011010110000000121211111112121121212121212212222112111111121222221222111221221112222122211111111111111111111", "positions_angstrom": [[1.412, 7.941, 13.045], [5.817, 3.414, 11.162], [2.611, 8.668, 12.195], [9.588, 6.618, 11.435], [3.958, 10.455, 10.724], [8.188, 0.898, 7.142], [1.486, 5.811, 5.493], [2.529, 10.121, 11.441], [7.413, 5.887, 14.648], [5.612, 6.841, 7.489], [10.018, 4.666, 8.752], [8.365, 3.371, 10.56], [4.093, 9.809, 16.98], [2.063, 1.444, 8.113], [8.739, 9.07, 10.74], [3.98, 1.221, 6.164], [5.26, 0.381, 6.735], [0.76, 6.857, 7.808], [5.217, 0.581, 8.336], [10.128, 4.132, 6.246], [8.543, 2.496, 7.468], [6.962, 6.324, 8.288], [1.515, 7.2, 6.402], [6.756, 0.891, 6.33], [4.861, 9.972, 9.444], [0.458, 5.712, 11.429], [9.868, 2.817, 10.9], [0.652, 1.371, 13.312], [9.312, 0.175, 6.168], [1.88, 0.612, 12.548], [8.126, 8.443, 13.211], [3.933, 2.814, 12.87], [3.102, 7.544, 6.616], [0.071, 8.701, 12.578], [6.332, 1.349, 12.745], [1.357, 6.33, 12.642], [6.26, 9.442, 10.071], [4.932, 8.469, 17.217], [1.485, 10.201, 10.214], [0.008, 1.855, 9.699], [6.649, 5.377, 9.576], [5.553, 2.736, 12.645], [1.259, 4.335, 6.206], [4.125, 8.691, 8.751], [1.39, 5.883, 10.105], [7.865, 5.227, 7.422], [2.407, 1.551, 6.483], [6.458, 9.032, 17.444], [6.438, 5.367, 13.473], [0.943, 5.465, 8.629], [9.067, 4.085, 7.501], [7.732, 9.159, 9.465], [9.949, 1.825, 12.223], [0.387, 9.993, 8.032], [9.16, 8.105, 12.008], [1.278, 9.746, 16.694], [1.448, 0.438, 5.787], [0.184, 4.118, 11.477], [7.284, 5.376, 12.064], [7.754, 7.709, 8.721], [2.12, 6.355, 16.827], [8.077, 10.421, 8.487], [7.057, 4.387, 10.806], [3.152, 2.874, 14.314], [0.643, 8.482, 5.849], [5.111, 9.277, 6.41], [0.287, 9.986, 6.409], [4.492, 8.036, 7.294], [2.027, 2.975, 5.749], [0.948, 0.635, 9.033], [1.867, 4.512, 7.709], [3.983, 1.907, 15.275], [8.533, 9.688, 22.969], [6.002, 2.922, 20.17], [4.652, 9.681, 24.455], [6.534, 0.581, 19.266], [10.287, 0.893, 20.373], [9.017, 0.918, 18.579], [6.743, 8.26, 19.842], [2.209, 6.092, 18.879], [9.102, 7.81, 18.978], [4.937, 7.802, 20.417], [0.698, 0.927, 24.066], [0.496, 7.89, 16.569], [7.418, 0.939, 22.685], [8.83, 6.09, 20.913], [9.913, 6.188, 16.124], [5.95, 0.934, 24.079], [7.652, 6.374, 19.228], [3.29, 6.172, 22.975], [4.018, 9.672, 20.638], [1.843, 9.674, 24.493], [1.048, 0.971, 18.779], [4.652, 6.176, 24.456], [3.493, 6.253, 20.762], [1.845, 6.172, 24.493], [0.809, 2.781, 20.462], [7.098, 6.188, 24.507], [1.848, 2.673, 24.492], [0.845, 6.143, 20.48], [4.702, 4.432, 22.491], [0.7, 7.925, 24.07], [4.698, 0.929, 22.494], [0.7, 4.425, 24.069], [2.168, 2.714, 18.854], [3.738, 1.311, 18.726], [4.655, 2.684, 24.448], [6.227, 3.746, 13.791], [7.591, 2.433, 19.009], [10.44, 7.998, 20.44], [1.711, 2.562, 16.959], [4.865, 1.082, 20.319], [3.499, 4.424, 18.79], [10.094, 4.43, 20.301], [9.945, 0.939, 22.482], [3.524, 2.672, 20.884], [9.95, 7.933, 22.486], [4.703, 7.924, 22.497], [9.903, 9.688, 24.44], [5.949, 4.434, 24.081], [8.536, 6.188, 22.974], [1.185, 7.892, 18.621], [7.42, 7.936, 22.689], [7.098, 2.686, 24.501], [7.095, 9.686, 24.498], [8.888, 9.762, 20.714], [4.658, 4.399, 20.408], [6.965, 10.331, 15.191], [2.172, 0.924, 22.678], [9.904, 6.183, 24.448], [8.802, 2.601, 20.79], [8.534, 2.689, 22.97], [3.288, 9.675, 22.976], [9.151, 9.022, 16.784], [8.004, 9.539, 18.689], [0.988, 9.691, 20.583], [9.947, 4.436, 22.485], [2.176, 7.923, 22.685], [7.42, 4.441, 22.69], [2.172, 4.424, 22.68], [0.892, 4.545, 18.557], [9.906, 2.684, 24.442], [5.951, 7.932, 24.084], [3.288, 2.676, 22.971], [5.965, 5.897, 20.214], [3.525, 6.461, 14.869], [5.044, 6.135, 13.422], [0.926, 4.418, 16.127], [6.832, 2.71, 17.204], [2.438, 9.83, 18.529], [7.275, 6.372, 17.326], [8.506, 4.403, 18.868], [8.061, 4.568, 16.317], [8.004, 0.246, 13.455], [10.198, 0.611, 14.37], [5.085, 7.518, 15.945], [2.937, 4.381, 14.915], [9.656, 3.146, 16.132], [4.144, 7.739, 18.514], [7.488, 7.964, 15.601], [5.495, 0.985, 16.376], [0.028, 1.076, 16.626], [1.661, 7.864, 14.633], [1.503, 2.544, 14.074]]}, "structure_after_r2SCAN": {"cell_angstrom": [10.5, 10.5, 30.0], "elements": "Si O O O O Si O Si O O O O O O O O Si O O O O Si Si O Si Si Si Si O O O O O O O O O Si O O O Si Si O O O Si O Si Si Si Si O O Si O O O O O O O Si Si O O Si Si O Si O O Hf O O O Hf O O Hf O Hf Hf Hf O O O Hf Hf Hf O O O O O O O O O O O Hf O Hf Hf O O O Hf Hf O Hf O Hf O O O O O Hf Hf O O O O O Hf O O O O Hf Hf O Hf O O O O O O O Hf Hf O Ho O Gd O Gd O O Ho Ho O O O O O Gd Gd Ho O O", "tags": "11111001100110100000000001110111011111111100100110011011011010110000000121211111112121121212121212212222112111111121222221222111221221112222122211111111111111111111", "positions_angstrom": [[1.5, 7.889, 13.0], [5.884, 3.326, 11.073], [2.672, 8.6, 12.105], [9.65, 6.61, 11.373], [3.982, 10.473, 10.72], [8.188, 0.898, 7.142], [1.486, 5.811, 5.493], [2.564, 10.081, 11.413], [7.579, 5.694, 14.576], [5.612, 6.841, 7.489], [10.018, 4.666, 8.752], [8.41, 3.302, 10.48], [4.347, 9.659, 16.834], [2.063, 1.444, 8.113], [8.786, 9.072, 10.713], [3.98, 1.221, 6.164], [5.26, 0.381, 6.735], [0.76, 6.857, 7.808], [5.217, 0.581, 8.336], [10.128, 4.132, 6.246], [8.543, 2.496, 7.468], [6.962, 6.324, 8.288], [1.515, 7.2, 6.402], [6.756, 0.891, 6.33], [4.861, 9.972, 9.444], [0.499, 5.678, 11.408], [9.899, 2.786, 10.884], [0.729, 1.341, 13.282], [9.312, 0.175, 6.168], [1.94, 0.538, 12.553], [8.213, 8.391, 13.169], [4.028, 2.67, 12.744], [3.102, 7.544, 6.616], [0.15, 8.655, 12.558], [6.468, 1.237, 12.625], [1.398, 6.276, 12.627], [6.268, 9.434, 10.056], [5.194, 8.326, 17.08], [1.506, 10.199, 10.203], [0.019, 1.845, 9.676], [6.668, 5.361, 9.566], [5.653, 2.605, 12.535], [1.259, 4.335, 6.206], [4.125, 8.691, 8.751], [1.438, 5.849, 10.095], [7.865, 5.227, 7.422], [2.407, 1.551, 6.483], [6.715, 8.856, 17.35], [6.572, 5.22, 13.411], [0.943, 5.465, 8.629], [9.067, 4.085, 7.501], [7.743, 9.16, 9.461], [10.022, 1.795, 12.205], [0.387, 9.993, 8.032], [9.238, 8.089, 11.953], [1.482, 9.668, 16.611], [1.448, 0.438, 5.787], [0.199, 4.093, 11.463], [7.422, 5.243, 12.014], [7.754, 7.709, 8.721], [2.366, 6.284, 16.703], [8.077, 10.421, 8.487], [7.112, 4.317, 10.734], [3.286, 2.802, 14.199], [0.643, 8.482, 5.849], [5.111, 9.277, 6.41], [0.287, 9.986, 6.409], [4.492, 8.036, 7.294], [2.027, 2.975, 5.749], [0.948, 0.635, 9.033], [1.867, 4.512, 7.709], [4.118, 1.841, 15.164], [8.911, 9.587, 22.798], [6.325, 2.814, 20.036], [5.03, 9.58, 24.285], [6.837, 0.491, 19.087], [10.601, 0.795, 20.22], [9.317, 0.83, 18.441], [7.083, 8.142, 19.724], [2.539, 6.004, 18.732], [9.419, 7.702, 18.797], [5.275, 7.686, 20.26], [1.076, 0.825, 23.895], [0.706, 7.833, 16.512], [7.796, 0.838, 22.515], [9.201, 6.02, 20.758], [10.098, 6.188, 16.011], [6.327, 0.833, 23.909], [7.983, 6.268, 19.103], [3.668, 6.071, 22.804], [4.376, 9.576, 20.472], [2.221, 9.573, 24.323], [1.362, 0.907, 18.654], [5.03, 6.074, 24.286], [3.844, 6.138, 20.622], [2.222, 6.07, 24.323], [1.136, 2.7, 20.31], [7.475, 6.086, 24.337], [2.225, 2.572, 24.322], [1.199, 6.049, 20.341], [5.08, 4.33, 22.321], [1.078, 7.824, 23.9], [5.076, 0.828, 22.323], [1.077, 4.323, 23.899], [2.466, 2.645, 18.686], [4.081, 1.258, 18.533], [5.033, 2.582, 24.278], [6.31, 3.605, 13.698], [7.914, 2.341, 18.891], [10.745, 7.886, 20.273], [1.932, 2.486, 16.822], [5.186, 0.997, 20.146], [3.812, 4.333, 18.639], [10.45, 4.346, 20.151], [10.323, 0.837, 22.312], [3.859, 2.573, 20.719], [10.327, 7.832, 22.316], [5.08, 7.823, 22.326], [10.28, 9.587, 24.27], [6.327, 4.333, 23.911], [8.913, 6.086, 22.804], [1.482, 7.785, 18.51], [7.798, 7.835, 22.518], [7.476, 2.584, 24.331], [7.473, 9.584, 24.328], [9.213, 9.658, 20.548], [4.984, 4.297, 20.248], [7.121, 10.314, 15.153], [2.549, 0.823, 22.507], [10.282, 6.081, 24.277], [9.138, 2.491, 20.644], [8.911, 2.587, 22.8], [3.666, 9.574, 22.806], [9.368, 8.985, 16.683], [8.283, 9.438, 18.527], [1.285, 9.592, 20.435], [10.325, 4.335, 22.315], [2.554, 7.822, 22.514], [7.798, 4.34, 22.52], [2.55, 4.322, 22.509], [1.209, 4.466, 18.423], [10.284, 2.583, 24.272], [6.329, 7.83, 23.913], [3.666, 2.575, 22.801], [6.289, 5.783, 20.047], [3.692, 6.41, 14.75], [5.203, 6.026, 13.343], [1.112, 4.361, 15.976], [7.071, 2.686, 17.142], [2.73, 9.73, 18.42], [7.501, 6.225, 17.24], [8.832, 4.302, 18.757], [8.226, 4.423, 16.241], [8.111, 0.179, 13.428], [10.293, 0.574, 14.346], [5.314, 7.373, 15.804], [3.126, 4.333, 14.754], [9.849, 3.054, 16.056], [4.427, 7.594, 18.39], [7.743, 7.81, 15.495], [5.638, 0.962, 16.341], [0.253, 1.012, 16.545], [1.826, 7.822, 14.573], [1.613, 2.521, 14.008]]}, "notes_on_the_results": {"known_limit": "Where our DFT code holds a lanthanide's 4f shell in the core, it uses pslibrary's PAW files with an added f projector. That projector was set by agreement with VASP, so a repeat in VASP isn't wholly independent. "}, "run_times": ["melt and quench of 2 cells with the learned potential PET-MAD, 64 runs (164 atoms): 2,110 to 5,670 s each on 4 vCPUs (AMD EPYC, Intel Xeon).", "r²SCAN relaxation in VASP, 128 runs (164 atoms): 1,532 to 10,243 s each on 16 vCPUs (AMD EPYC, Intel Xeon).", "HSE06 single point in VASP, 4 runs (164 atoms): 1,679 to 2,540 s each on 16 vCPUs (AMD EPYC, Intel Xeon)."]}